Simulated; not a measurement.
{"film": "amorphous In–Ga–Zn oxide (In:Ga:Zn = 2:1:2)", "defect": "an oxygen vacancy", "series": "Oxygen vacancies in amorphous In–Ga–Zn oxide (In:Ga:Zn = 2:1:2), from site to site", "method": "Plane-wave PAW DFT in our DFT code, at the one k-point (¼, ¼, ¼) and at the film's own fixed lattice. r²SCAN found the structures, with the middle of a smooth cutoff at 330 eV in the searches and then at 540 eV. HSE06, DD-PBE0 and HISS are single points at those structures, at 510 eV. DD-PBE0 has 1/ε∞ = 0.265 of exact exchange, by the film's calculated ε∞, and HISS is a double range-separated hybrid. An even number of electrons was relaxed without spin, and then tested for a lower magnetic state in r²SCAN, but in the hybrids only at saddles with a narrow gap. \"HSE06, relaxed\" is no single point, but has each structure converged again in HSE06. At each charge DFT relaxed starting structures about the site, and for a full shell that stayed there a learned potential proposed more. The lowest form at the site was taken, which needn't be the lowest in the cell. Where hops were searched, it then settled, step by step, into any lower minimum that it reaches with its electrons kept, either over less than 0.2 eV or, if that minimum is no hop away, by a way no higher than its lowest hop. Values are for the settled form unless they say otherwise. A vacancy lies at that O site of the perfect film which is left over when all O are matched to those by the least movement, so it can move while trapped electrons stay on some of the same metals. An ionised one often settles at another site, and its main level then includes that move. Annealing, which wasn't done, would let an ionised one find lower sites and the glass close up further about it, and so raise its levels. A formation energy has the Fermi level at the conduction edge, counts O from ½O₂ and H from ½H₂ at rest, and has Kumagai and Oba's correction for a charge's images. A level (q/q′) is the Fermi level at which those charges tie. Levels are counted from the same method's conduction edge in the perfect cell, with its atoms at rest, so a negative one is in the gap and a positive one in the band. That edge is at Γ, from a 2×2×2 mesh. Electrons that spread over more than a quarter of the atoms are the band's, and give no value. Atoms' shares and charges, lengths and harmonic wavenumbers are r²SCAN's. A free energy adds the ideal gas and three modes for each atom that comes or goes, and no other change in the film's vibrations or edges. To see whether the glass itself had relaxed, each full shell's form was undone, with any missing O put back in the best of up to 25 holes. A form one hop away wasn't, and may include such a gain. It's the end of one of the lowest few hops, and others may end lower. In, Ga and Zn count as bonded to O within 2.65, 2.35 and 2.5 Å, and to H within 2.45, 2.2 and 2.25. A bond to O is broken or made if it passes that by 0.15 Å on both sides. Coordinates are in Å from the O, the vacant site, the H or the middle of two H.", "film's_making": "The film is modelled by 7 cubic, periodic and stoichiometric cells of 161 atoms, with no surface and no hydrogen of their own. A learned potential cooled each from a melt, at 10 K/ps from 1,900 to 700 K, at no pressure. 1 more of this film's cells was dropped for beginning to crystallise. r²SCAN relaxed the cells to zero pressure, though a cube keeps a shear stress of about 1 GPa, and aged them: it put a vacancy (neutral, and +2) or a proton at each O, or a hydride beside each metal atom, relaxed, undid that and relaxed again, and kept any form that was over 0.04 eV lower with no O–O or metal–metal bond. A wider search can still find lower ones. A sputtered or ALD film isn't made so, and its structure may differ.", "known_errors": "At 34 sites r²SCAN's search was repeated with twice the effort and another seed. Of their 60 forms, 49 kept their energy within 0.05 eV. Seven came out lower, by up to 0.4 eV (about 30% of r²SCAN's gap), and four higher, by up to 0.75. Forms in five compositions were relaxed again in cells eight times as large, in r²SCAN at the lower cutoff and with no new search. Some bare vacancies then gave their electrons to the band, and fell by 0.4 to 1.5 eV (30% of r²SCAN's gap or more), so the small cell can hold forms that a film wouldn't. They were all three neutral ones whose filled level lay within 0.3 eV of the conduction edge, three of 13 from there to 0.7, and seven of nine at +1 within 0.6, but none of 13 deeper forms. With electrons kept at the defect, 39 levels moved by 0.05 eV (root mean square; 4% of that gap), and 81 formation energies by 0.06, but 20 others, in which more than five atoms move over 0.5 Å, by 0.18 (15%). At the same structures, 16 r²SCAN levels differed in VASP by 0.04 eV, and 40 formation energies by 0.07 (root mean squares; 3 and 5% of the gap). From each method's conduction edge, 29 levels lay on average 0.57 eV higher in r²SCAN than in the RPA with G₀W₀'s edge, and 0.40 higher in HSE06 (19 and 14% of G₀W₀'s gap). DD-PBE0's and HISS's differed from the RPA's by 2 and 5% of it (root mean squares), though their gaps are 17% wider. Where the ionised vacancy barely stays at its site, how far it settles depends on the search. ", "lab_check": "We found no measured thermodynamic level or formation energy of this defect in an amorphous film, so those and their trends with composition are unchecked. In crystalline ZnO, each method makes the vacancy deep, with no stable +1 charge, as is observed. Its filled level's depth there was 32% (1.0 eV) less than its absorption peak's energy in HSE06, which misses our bar of 0.8 eV, and 9 to 11% less in DD-PBE0 and HISS. With no bar set, 53 neutral vacancies' filled levels in amorphous InGaZnO₄ were compared with the mean optical depths of states in two sorts of transistor, which were put down to vacancies only by comparison with DFT. On average HSE06's were 17 and 31% too shallow, DD-PBE0's 36 and 13% too deep, and HISS's within 15%. HSE06's gap of amorphous InGaZnO₄ is 21% under measured ones, and DD-PBE0's and HISS's are 8 to 9% over.", "cell": {"atoms": "In28 Ga14 Zn28 O91", "side_Å": 12.74, "film's_density_g/cm³": 6.03}, "site": "cell 1, site 93 (In2Zn2), an O that was chosen at random, apart from its cell's others, but its defect then led to a lower form of the cell, in which it needn't be a typical one", "that_O_in_the_perfect_film": {"its_metals_(and_how_many_O_each_has)": "Zn at 2.00 Å (4 O), Zn at 2.05 Å (5 O), In at 2.13 Å (4 O), In at 2.23 Å (6 O)", "Bader_charge_e": -1.3, "electron's_potential_energy_over_the_mean_at_O_eV": 0.03, "atoms_within_3.5_Å_xyz": "O 0.00 0.00 0.00; Zn -0.68 1.36 1.30; Zn -0.43 -1.75 0.97; In 1.98 0.27 0.74; In -0.06 0.14 -2.23; O 1.48 -1.52 1.74; O -1.60 1.62 -1.74; In -2.83 0.19 -0.71; O -2.55 -1.40 0.73; O -1.86 -1.10 -2.17; O -0.86 0.40 2.98; O 1.44 -1.42 -2.38; O -0.05 3.06 0.77; O 1.21 1.81 -2.29; O -2.71 1.26 1.14; O -0.21 -3.17 -0.51; O 3.39 0.20 -0.68; O 2.02 1.26 2.56"}, "cell's_gap_eV": {"r²SCAN": 1.05, "HSE06": 2.15, "DD-PBE0": 2.99, "HISS": 3.03, "HSE06, relaxed": 2.21}, "calculated_static_permittivity_in_the_correction": 13.2, "charges": [{"charge": "+2", "starting_structures": "28, of which 1 went to another place or bonding", "has_settled_at_another_O_site": {"its_metals_(and_how_many_O_each_has)": "Ga at 1.85 Å (4 O), Zn at 2.07 Å (5 O), In at 2.12 Å (4 O)", "Bader_charge_e": -1.31, "electron's_potential_energy_over_the_mean_at_O_eV": 0.3}, "from_the_chosen_site_Å": 2.74, "film's_change": {"furthest_move": "O by 2.52 Å", "move_over_0.5_Å": "1 O, 1 In and 1 Ga", "bonds_broken": "1 In–O and 1 Ga–O", "bonds_made": "4 In–O, 1 Ga–O and 1 Zn–O"}, "atoms_within_3.5_Å_xyz": "Zn -2.08 -0.26 -0.85; O -1.35 1.36 -1.62; O -2.19 -1.29 0.82; Ga 1.64 -2.13 -0.22; O 2.67 -0.81 0.48; O 0.56 2.87 0.58; O 1.48 -1.62 -2.02; O 0.69 -0.06 2.91; In -0.86 1.20 2.62; In 0.42 2.69 -1.55; O 0.28 -3.15 0.43; O -1.67 -1.71 -2.21; O -2.38 1.90 1.37; Ga -0.06 -1.46 -3.06; Zn -2.10 2.75 -0.34", "formation_energy_eV": {"r²SCAN": 1.61, "HSE06": 1.64, "DD-PBE0": 2.36, "HISS": 2.41, "HSE06, relaxed": 1.73}, "of_which_the_images'_correction_in_r²SCAN_eV": 0.36, "formation_energy_at_the_chosen_site,_before_it_settles_eV": {"r²SCAN": 2.73, "HSE06": 2.73, "DD-PBE0": 3.47, "HISS": 3.6, "HSE06, relaxed": 2.84}}, {"charge": "+1", "starting_structures": "4, of which 4 gave electrons to the conduction band", "no_form": "r²SCAN found none here, and the hybrids weren't tried."}, {"charge": "0", "starting_structures": "39, of which 9 gave electrons to the conduction band", "trapped_electrons": {"of_the_highest_filled_level": "In with 3 O has 16% (and gains 0.55 e), Zn with 3 O has 15% (and gains 0.38 e)", "closest_of_those_metals": "In–Zn at 2.56 Å, against 2.93 in the perfect film"}, "film's_change": {"furthest_move": "Zn by 0.94 Å", "move_over_0.5_Å": "2 Zn", "bonds_broken": "3 Zn–O", "bonds_made": "3 Zn–O"}, "atoms_within_3.5_Å_xyz": "Zn -0.61 1.22 1.17; In 1.74 0.46 0.50; Zn -0.49 -1.92 1.02; In -0.10 0.21 -2.44; O 1.32 -1.41 1.54; O -1.57 1.61 -1.71; In -2.83 0.16 -0.74; O -2.45 -1.44 0.73; O -1.85 -1.07 -2.21; O 1.39 -1.36 -2.43; O -2.64 1.24 1.09; O -0.89 0.44 2.98; O 1.20 1.82 -2.30; O -0.14 3.07 0.82; O -0.21 -3.12 -0.57; O 3.36 0.24 -0.70; O 2.02 1.21 2.55; Ga 1.41 -2.88 -1.39", "trapped_electrons'_Kohn–Sham_level_eV": {"r²SCAN": -0.24, "HSE06": -0.74, "DD-PBE0": -1.48, "HISS": -1.19, "HSE06, relaxed": -0.84}, "formation_energy_eV": {"r²SCAN": 3.75, "HSE06": 3.51, "DD-PBE0": 3.56, "HISS": 3.95, "HSE06, relaxed": 3.51}}], "level_(+2/0)_from_the_conduction_edge_eV": {"r²SCAN": 1.07, "HSE06": 0.93, "DD-PBE0": 0.6, "HISS": 0.77, "HSE06, relaxed": 0.89}, "stable_charge_at_the_conduction_edge,_before_any_hop": {"r²SCAN": "+2", "HSE06": "+2", "DD-PBE0": "+2", "HISS": "+2", "HSE06, relaxed": "+2"}, "those_methods_agree_on_it": true, "levels_with_every_charge_at_the_chosen_site_eV": {"(+2/0)": {"r²SCAN": 0.51, "HSE06": 0.39, "DD-PBE0": 0.04, "HISS": 0.17, "HSE06, relaxed": 0.33}}, "notes": ["Adding this defect and undoing it lowered the cell by 0.65 eV in r²SCAN, so the search began again from the lower cell, in which the chosen O may have moved, and all values are counted from that.", "At charge 0, in r²SCAN, the highest filled level lies over the conduction edge or within 0.3 eV of it, so in a larger cell the band may take its electrons."], "note_on_the_runs": "A run of rough relaxations has up to four, with the time of all and the steps of the longest.", "run_times": ["rough r²SCAN relaxations of a search, in our DFT code, 74 runs (160 to 161 atoms): 39 to 829 s each on 8 vCPUs (AMD EPYC, Intel Xeon).", "relaxations with a learned potential, and not DFT, 3 runs (160 atoms): 7 to 8 s each on one shared H100.", "r²SCAN relaxation and single point, in our DFT code, 5 runs (160 to 161 atoms): 139 to 234 s each on 8 vCPUs (AMD EPYC, Intel Xeon).", "single points in HSE06, DD-PBE0, HISS, with the search for lower states, in our DFT code, 4 runs (160 to 161 atoms): 35 to 38 s each on one H200.", "HSE06 relaxation and single point, in our DFT code, 4 runs (160 to 161 atoms): 19 to 20 s each on one H200.", "rough r²SCAN relaxations of a search, in our DFT code, 2 runs (160 atoms): 375 to 558 s each on 4 vCPUs (AMD EPYC, Intel Xeon).", "the molecule O₂ in each method, in our DFT code (2 atoms): 48 s on one H200.", "r²SCAN force constants by finite differences, in our DFT code (161 atoms): 145 s on 8 vCPUs (AMD EPYC).", "rough r²SCAN relaxations of a search, in our DFT code (161 atoms): 8 s on one H200.", "single points in r²SCAN, HSE06, DD-PBE0, HISS, with the search for lower states, in our DFT code (161 atoms): 109 s on one H200.", "single points in HSE06, with the search for lower states, in our DFT code (161 atoms): 39 s on one H200.", "r²SCAN relaxation and single point, in our DFT code (161 atoms): 17 s on one H200."]}